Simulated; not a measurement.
{"formula": "Ca3Cu6Sn5", "space_group": "Immm", "property": "Bader charges", "method": {"name": "r²SCAN, with Bader's analysis of the density", "program": "our DFT code", "known_error": "In our tests on over 100 crystals, our DFT code's and VASP's mean charges of an element differed by 0.01 e in the median, and by about 0.3 e at most, in perchlorates, where our DFT code's match a calculation with all the electrons."}, "notes": ["Sites are numbered by element in the order of the structure's list, and are given only where an element's atoms differ by 0.05 e or more.", "A Bader charge is not an oxidation state: in a salt it's usually smaller, and in an alloy it also counts how the atoms share the space.", "Our own script averages the atoms' charges, and gives any maximum of the density on a bond between two like atoms of a non-metal or metalloid to those atoms.", "Electrons between the atoms, as in an electride, count as an atom's unless the density has a maximum there.", "The values leave out spin–orbit coupling."], "structure": {"cell": {"a": 4.352, "b": 10.002, "c": 12.768}, "sites": [["Ca", "2a", 0, 0, 0], ["Ca", "4i", 0, 0, 0.3109], ["Cu", "4h", 0, 0.1984, 0.5], ["Cu", "8l", 0, 0.2822, 0.1155], ["Sn", "2d", 0.5, 0, 0.5], ["Sn", "8l", 0, 0.3429, 0.3271]], "relaxed_in": "r²SCAN", "starting_structure": "a calculated one from the Alexandria database"}, "values": {"mean_charges_e": {"Ca": 1.37, "Cu": -0.34, "Sn": -0.42}, "charges_of_unlike_sites_e": {"Ca1": 1.41, "Ca2": 1.36, "Cu1": -0.24, "Cu2": -0.39, "Sn1": -0.33, "Sn2": -0.44}, "mean_basin_volumes_Å3": {"Ca": 14.1, "Cu": 16.4, "Sn": 27.5}}, "ground_state": {"method": "r²SCAN", "program": "our DFT code", "energy_above_hull_meV_per_atom": 16, "magnetic_order": "none"}, "run_times": {"this_property": ["Our DFT code, r²SCAN single point with Bader charges (14 atoms, 324 k-points): 28 s on 16 vCPUs (Intel Xeon)."]}}